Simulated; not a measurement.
{"fragment": "CpH", "formula": "C5H6", "abbreviations": {"CpH": "cyclopentadiene, C5H6"}, "face": "Al₃Sc(111)", "about": "Part of a network of reactions for the thermal atomic layer deposition of Al3Sc on itself. The slab was cut from the crystal at rev-vdW-DF2's lattice (a = 4.094 Å), and is 7.3 Å thick, with its lowest 50% of atoms held and Al and Sc outermost. In rev-vdW-DF2 it had the lowest surface energy of 9 endings of 5 low-index faces that aren't polar, each in its smallest cell, at chemical potentials midway between those of the film's equilibria with its two neighbouring solids. In rev-vdW-DF2's tests of this slab with Cl, CO and an adatom, a finer k-mesh than the energies' moved an energy of adsorption by up to 0.03 eV (2.3%), a wider cell (where the site was the same) by 0.04 eV (2.8%), and more held layers by 0.11 eV (7.6%), where the percentages are of those energies' mean size.", "method": "Plane-wave PAW DFT. rev-vdW-DF2 made the structures and vibrations, from starts that learned potentials proposed, and r²SCAN+rVV10, optB88-vdW and RPBE are single points on those structures. optB88-vdW is close kin to rev-vdW-DF2, so their agreement shows little, and RPBE has no dispersion, so it binds large fragments too weakly. A star marks what is adsorbed. Each fragment is alone in its cell on a clean face, where a film that grows is crowded and rough. Energies are electronic, with no zero-point energy unless they say so. The slab is Al48Sc16, with its lowest 32 atoms held, in a cell of 1.16 nm² by 25 Å, with a dipole correction. Its k-mesh is 2×2 shifted for structures and 3×3 shifted for energies, which are extrapolated from a Gaussian smearing of 0.2 eV. Each energy had a search for lower electronic states. rev-vdW-DF2's also tested for a magnet, and the other methods have spin only where it found one. Free molecules and solids were relaxed in rev-vdW-DF2 too, in cells and meshes of their own, and each method has one cutoff for them and the slab. Atoms count as bonded within 1.22 times the sum of their covalent radii plus 0.1 Å, and hollows of different stacking aren't told apart. Wavenumbers are with the slab held still, so by the reduced mass the stretch of a bond to one of its atoms is too low, by up to about half where that atom is much the lighter.", "search": "The learned potential PET-MAD relaxed 112 starts, which were made by docking it at random sites. It then tried 96 changes to the lowest. Another learned potential relaxed 144 more starts. DFT relaxed 5 of the proposed structures.", "known_errors": ["Against 9 binding energies of H, O and small molecules on Ru, Rh and Ir, derived from measurements, the mean absolute error was 0.33 eV (29% of the mean size) in rev-vdW-DF2, 0.49 (43%) in r²SCAN+rVV10, 0.33 (29%) in optB88-vdW and 0.29 (25%) in RPBE. In rev-vdW-DF2, all of them were too strong. RPBE's error is mostly that of NH₃ and two alkanes, which it binds too weakly or not at all. In rev-vdW-DF2, 7 differences between them of over 0.2 eV (0.61 on average) were 25% off, and 100% had the right sign. So rev-vdW-DF2 missed our pass mark (0.2 eV and 25%, with differences under 50% off and 85% right in sign). Trends between faces are barely tested. No measured case had a halogen, a precursor or a large ligand, or was on Mo or a compound.", "A random 75 early fragments were searched again, about three times as hard and from another seed. In rev-vdW-DF2 that found a state over 0.1 eV lower (3% of a mean formation energy) in 6 of them, by at most 0.8 eV. The larger ones among them had had about 50 to 65 starts on PET-MAD, where later ones have 112."], "adsorption_energy_eV": {"reaction": "CpH(g) → CpH*", "rev-vdW-DF2": -1.23, "r²SCAN+rVV10": -1.31, "optB88-vdW": -1.2, "RPBE": -0.12, "range": "1.19 eV, 123% of their mean size (0.11 eV without RPBE)", "signs": "agree"}, "formation_energy_eV": {"reaction": "5 CH4(g) → CpH* + 7 H2(g)", "rev-vdW-DF2": 4.77, "r²SCAN+rVV10": 5.45, "optB88-vdW": 4.77, "RPBE": 6.38, "range": "1.61 eV, 30% of their mean size (0.68 eV without RPBE)", "signs": "agree"}, "desorption": {"about": "Whole, by detailed balance with an ideal gas, assuming that every collision sticks with no barrier, on 15 sites a nm². It may react sooner. The adsorbate's atoms vibrate harmonically on a rigid slab, with imaginary modes and those under 50 cm⁻¹ raised to that, which understates the entropy of what is loosely bound.", "°C": [200, 300, 400], "rev-vdW-DF2_zero_point_change_on_adsorbing_eV": 0.03, "free_energy_of_adsorption_at_10_Pa_eV": {"rev-vdW-DF2": [0.11, 0.38, 0.65], "r²SCAN+rVV10": [0.03, 0.3, 0.57], "optB88-vdW": [0.14, 0.41, 0.68]}, "log10_rate_constant_per_s": {"rev-vdW-DF2": [5.1, 7.3, 8.8], "r²SCAN+rVV10": [4.3, 6.6, 8.2], "optB88-vdW": [5.5, 7.6, 9.0], "range": [1.2, 1.0, 0.8]}, "unbound_at_this_structure_or_too_weakly_bound_for_a_rate_in": ["RPBE"]}, "in_rev-vdW-DF2": {"bonded": "C to 1 Sc (×2); C to 1 Al and 1 Sc (×2)", "bonds_to_the_slab_Å": {"C1–Sc(s)": [2.47], "C3–Sc(s)": [2.45], "C5–Al(s)": [2.32], "C5–Sc(s)": [2.73], "C10–Al(s)": [2.3], "C10–Sc(s)": [2.76]}, "own_bonds_Å": {"C1–C3": 1.39, "C3–C5": 1.47, "C5–C7": 1.54, "C1–C10": 1.47, "C7–C10": 1.53}, "bader_charge_e": -1.15, "bader_charges_e": {"C1": -0.16, "C3": -0.16, "C5": -0.49, "C7": 0.04, "C10": -0.49}, "work_function_eV": {"clean": 4.43, "with_it": 4.0}, "d_band_centre_of_the_bonded_atoms_when_clean_eV": 1.95, "largest_move_of_a_slab_atom_Å": 0.23, "wavenumbers_cm-1": "89 94 111 209 240 312 453 589 684 729 752 788 880 883 900 943 983 992 1004 1063 1102 1166 1234 1243 1325 1416 1441 2854 2957 2994 3000 3110 3126", "poses_and_their_eV_above_it_on_the_structures_mesh": [["C to 1 Sc (×2); C to 1 Al and 1 Sc (×2)", 0.0], ["C to 1 Sc (×2); C to 1 Al and 1 Sc (×2)", 0.07], ["C to 1 Sc (×2); C to 1 Al and 1 Sc (×2)", 0.08], ["C to 1 Al and 1 Sc (×2); C to 1 Sc (×2)", 0.08]], "structure_Å": "C1 0.00 0.00 2.36; H2 0.39 0.99 2.59; C3 0.72 -1.19 2.36; H4 1.78 -1.29 2.60; C5 -0.19 -2.30 2.07; H6 0.14 -3.29 2.41; C7 -1.54 -1.75 2.57; H8 -2.42 -2.29 2.21; H9 -1.56 -1.76 3.68; C10 -1.41 -0.31 2.07; H11 -2.13 0.44 2.41; Sc(s) 0.40 -0.61 0.00; Al(s) -0.92 -3.15 0.04; Al(s) -2.46 -0.50 0.03"}, "run_times": ["a search for a fragment's poses with the learned potential PET-MAD (75 atoms): 837 s on 16 vCPUs (AMD EPYC).", "relaxations with a learned potential, and not DFT (75 atoms): 18 s on one shared H100.", "rev-vdW-DF2 relaxation of a slab, 6 runs (64 to 75 atoms): 17 to 123 s each on 16 vCPUs (AMD EPYC, Intel Xeon).", "rev-vdW-DF2 single point on a slab, with a search for lower electronic states, 3 runs (64 to 75 atoms): 14 to 158 s each on 16 vCPUs (AMD EPYC).", "r²SCAN+rVV10 single point on a slab, with a search for lower electronic states, 2 runs (64 to 75 atoms): 59 to 112 s each on 16 vCPUs (AMD EPYC).", "optB88-vdW single point on a slab, with a search for lower electronic states, 2 runs (64 to 75 atoms): 23 to 52 s each on 16 vCPUs (AMD EPYC).", "RPBE single point on a slab, with a search for lower electronic states, 2 runs (64 to 75 atoms): 12 to 28 s each on 16 vCPUs (AMD EPYC).", "rev-vdW-DF2 force constants of an adsorbate by finite differences in the DFT code, 2 runs (75 atoms): 387 to 400 s each on 16 vCPUs (AMD EPYC)."]}